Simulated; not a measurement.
{"formula": "CdPt3O6", "space_group": "Cmmm", "property": "orbital make-up of the electronic states", "method": {"name": "r²SCAN, with Löwdin's projections of the states", "program": "our DFT code", "known_error": "In our tests on 61 crystals, our DFT code and VASP agreed within 0.05 eV on a centre and 1 point on a share nine times in ten, but another choice of orbitals often changes a share by 10 to 60% of itself, and typically moves a centre by 0.1 eV, or by 0.3 for an early metal's d and 0.7 for a metal's p."}, "notes": ["Our DFT code projects the states on free atoms' orbitals, made orthogonal by Löwdin's method, and our own script averages over energy, so counts and shares are approximate.", "A shell's centre is the mean energy of the middle 80% of its filled states, over all its element's atoms, and its marks are the means around their 10% and 90% points. Its count includes its share of the bonds, so a formally empty shell has one too.", "What a shell has below the lowest energy that is counted, as in the 2s bands of N, O and F, is left out, so its count can be short.", "In our tests against measurement (in arXiv:1505.05245 and arXiv:2007.11150), r²SCAN put the d states of Zn and Cd 1.6 to 3.2 eV too high.", "Energies are from the valence-band top, and states are counted down to −12 eV, or −17 for Cd 4d. A shell may have gaps between its marks, so its centre is a mean and needn't be a level. Weight in a distant band can pull a mark far out, and the centre too.", "The shares of the highest filled and the lowest empty state are means over any states that are degenerate with them. Those within 0.3 eV can differ, since a flatter band nearby can outweigh that state.", "The rest of the states lies in shells that aren't named, such as most elements' outer s, or in no orbital, as between the atoms. Most metals' empty p shells aren't projected on, so their neighbours' counts and shares take in part of that weight.", "These states are calculated without spin–orbit coupling, which would split Pt 5d.", "The remaining notes are on the crystal's structure and ground state.", "The gap of an oxide of Zn, Cd, In or tetravalent Sn in r²SCAN is often half the real one."], "structure": {"cell": {"a": 7.224, "b": 10.195, "c": 3.188}, "sites": [["Cd", "2a", 0, 0, 0], ["Pt", "2b", 0.5, 0, 0], ["Pt", "4f", 0.25, 0.25, 0.5], ["O", "4j", 0, 0.1624, 0.5], ["O", "8p", 0.2061, 0.3705, 0]], "relaxed_in": "r²SCAN", "starting_structure": "a calculated one from the Materials Project"}, "values": {"filled_shells": {"Cd 4d": {"electrons_per_atom": 9.9, "centre_eV": -7.9, "lower_mark_eV": -8.7, "upper_mark_eV": -6.0}, "Pt 5d": {"electrons_per_atom": 7.9, "centre_eV": -4.08, "lower_mark_eV": -8.2, "upper_mark_eV": -1.4}, "O 2p": {"electrons_per_atom": 4.9, "centre_eV": -5.3, "lower_mark_eV": -8.5, "upper_mark_eV": -1.9}}, "shares_within_0.3_eV_of_the_valence_band_top_percent": {"Pt 5d": 78, "O 2p": 11, "the rest": 11}, "shares_within_0.3_eV_of_the_conduction_band_bottom_percent": {"Pt 5d": 57, "O 2p": 30, "the rest": 13}, "shares_of_the_highest_filled_state_percent": {"Pt 5d": 75, "O 2p": 15, "the rest": 9}, "shares_of_the_lowest_empty_state_percent": {"Pt 5d": 58, "O 2p": 31, "the rest": 11}}, "ground_state": {"method": "r²SCAN", "program": "our DFT code", "energy_above_hull_meV_per_atom": 0, "magnetic_order": "none"}, "run_times": {"this_property": ["Our DFT code, r²SCAN single point with density of states (10 atoms, 225 k-points, 1,700-point k-mesh for the density of states): 12 s on 16 vCPUs (AMD EPYC)."]}}